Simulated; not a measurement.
{"formula": "CsGaGeSe3", "space_group": "Cmcm", "property": "refractive index and optical absorption", "method": {"name": "r²SCAN+rVV10 by independent particles, moved to HSE06's gap, without excitons, local fields, phonons or spin–orbit coupling", "program": "dft", "known_error": "In our tests on 54 crystals with direct gaps over 1.2 eV, it missed the refractive index measured below the gap by 3% on average, while Abbe numbers were about a quarter too high, and absorption near the edge was often only half the measured."}, "notes": ["The onsets share the error of HSE06's gap. In our tests on 150 semiconductors to which it gave 1 to 4 eV, HSE06 missed the measured gap by 0.3 eV on average, and was up to about 1 eV too narrow in ionic ones.", "Coordinates of k are in the reciprocal axes of the conventional cell."], "caution": "Some of these results are doubtful; see the notes after them.", "values": {"refractive_index_at_long_wavelengths": 2.93, "electronic_permittivity": 8.56, "refractive_index_at_589_nm": 2.81, "refractive_index_at_589_nm_by_polarisation": {"along a": 3.09, "along b": 2.76, "along c": 2.82}, "birefringence_at_long_wavelengths": 0.848, "birefringence_at_589_nm": 0.324, "abbe_number": null, "onset_of_direct_absorption_at_1_per_μm_eV": 1.41, "onset_above_band_gap_eV": 0.4, "onset_of_direct_absorption_at_10_per_μm_eV": 1.47, "direct_absorption_at_589_nm_per_μm": 11, "efficiency_of_an_ideal_solar_cell_0.5_μm_thick_by_direct_absorption_percent": 21.0}, "structure": {"cell": {"a": 4.052, "b": 15.94, "c": 10.717}, "sites": [["Cs", "4c", 0, 0.2629, 0.25], ["Ga", "4c", 0, 0.5456, 0.25], ["Ge", "4a", 0, 0, 0], ["Se", "4c", 0, 0.9517, 0.25], ["Se", "8f", 0, 0.3814, 0.5579]], "relaxed_in": "r²SCAN+rVV10", "starting_structure": "a calculated one from the Open Quantum Materials Database"}, "ground_state": {"method": "r²SCAN+rVV10", "program": "dft", "energy_above_hull_meV_per_atom": 83, "magnetic_order": "none"}, "notes_on_the_results": {"notes": ["Every transition is moved up by 0.42 eV, which makes the least direct gap 1.41 eV, as in HSE06. The band gap in HSE06 is 1.01 eV, and without phonons nothing is absorbed between the two.", "The transition across r²SCAN+rVV10's least direct gap, at the zone-boundary point k = (0, 1, 0), is allowed: its Kane energy 2|p|²/m is 3.17 eV, as a mean over polarisations (0.00 along a, 0.00 along b and 9.5 along c).", "Some polarisation reaches 1 per μm at 1.41 eV, and at 2.77 eV all of them do, a spread of 1.35 eV. By axis, it is first reached at 2.50 eV along a, 2.77 eV along b and 1.41 eV along c.", "Up to 8 eV, the mean ε₂, smoothed by 0.1 eV, has peaks of 6.4 at 1.6 eV, 11 at 4.0 eV and 13 at 4.9 eV.", "Light of 589 nm lies above the direct gap, so the index there is the real part of a complex one, which we haven't tested and which can change fast with the wavelength. The mean index rises by 0.0936 from 656 to 486 nm, for an Abbe number of 19.3, which doesn't count, since the crystal absorbs at or near those wavelengths.", "Sunlight (AM1.5G) offers 47.6 mA/cm² above the band gap of 1.01 eV, of which a film 500 nm thick on a mirror, with no reflection at its front, absorbs 32.1 by direct transitions. With only the radiative loss of a perfect absorber with that gap, a film's efficiency would be 21.0%. With so indirect a gap a real film also absorbs with a phonon's help, as silicon does, and could be far more efficient.", "The remaining notes are on the crystal's structure and ground state.", "At its size, the gap in r²SCAN+rVV10 is typically 20 to 40% too narrow, by our tests, and can be under half the real one."]}, "run_times": {"this_property": ["HSE06 single point with band energies (12 atoms, 81 k-points, bands at 4 k-points): 37 s on 16 vCPUs (Intel Xeon).", "r²SCAN+rVV10 single point with independent-particle optics (12 atoms, 120 k-points, 60-point k-mesh for the optics, 146 bands, k·p interpolation between the k-points): 87 s on 4 vCPUs (Intel Xeon).", "r²SCAN+rVV10 single point with independent-particle optics (12 atoms, 120 k-points, 1 k-point for the optics, 20 empty bands): 41 s on 4 vCPUs (Intel Xeon).", "Together these used 18 vCPU-minutes."]}}